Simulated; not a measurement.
{"formula": "Mg2HfSnO6", "space_group": "R3", "property": "refractive index and optical absorption", "method": {"name": "r²SCAN by independent particles, moved to HSE06's gap, without excitons, local fields, phonons or spin–orbit coupling", "program": "dft", "known_error": "In our tests on 54 crystals with direct gaps over 1.2 eV, it missed the refractive index measured below the gap by 3% on average, while Abbe numbers were about a quarter too high, and absorption near the edge was often only half the measured."}, "notes": ["The remaining notes are on the crystal's structure and ground state.", "The gap in r²SCAN is typically 20 to 30% too narrow, by our tests."], "structure": {"cell": {"a": 5.249, "c": 14.147}, "sites": [["Mg", "3a", 0, 0, 0], ["Mg", "3a", 0, 0, 0.4973], ["Hf", "3a", 0, 0, 0.2094], ["Sn", "3a", 0, 0, 0.707], ["O", "9b", 0.0354, 0.6727, 0.2735], ["O", "9b", 0.0352, 0.3607, 0.7728]], "relaxed_in": "r²SCAN", "starting_structure": "a calculated one from the Alexandria database"}, "values": {"refractive_index_at_long_wavelengths": 1.88, "electronic_permittivity": 3.53, "refractive_index_at_589_nm": 1.91, "refractive_index_at_589_nm_by_polarisation": {"across c": 1.92, "along c": 1.89}, "birefringence_at_long_wavelengths": 0.03, "birefringence_at_589_nm": 0.031, "abbe_number": 47, "onset_of_direct_absorption_at_1_per_μm_eV": 5.77, "onset_above_band_gap_eV": 0.08, "onset_of_direct_absorption_at_10_per_μm_eV": 6.2, "direct_absorption_at_589_nm_per_μm": 0, "efficiency_of_an_ideal_solar_cell_0.5_μm_thick_by_direct_absorption_percent": 0.0}, "ground_state": {"method": "r²SCAN", "program": "dft", "energy_above_hull_meV_per_atom": 26, "magnetic_order": "none"}, "notes_on_the_results": {"notes": ["Every transition is moved up by 1.02 eV, which makes the least direct gap 5.76 eV, as in HSE06. The band gap in HSE06 is 5.69 eV, and without phonons nothing is absorbed between the two.", "The transition across r²SCAN's least direct gap, at Γ, is allowed: its Kane energy 2|p|²/m is 8.46 eV, as a mean over polarisations (8.5 across c and 8.4 along c). That is summed over the 3 transitions within about 0.03 eV of the lowest.", "Up to 13 eV, the mean ε₂, smoothed, has peaks of 2.5 at 6.8 eV, 5.1 at 8.3 eV, 4.0 at 10.1 eV and 4.1 at 10.8 eV.", "The onsets share the error of HSE06's gap. In our tests on crystals other than halides to which it gave 4 to 6 eV, HSE06 missed 14 measured band gaps by 0.4 eV on average, nearly always too narrow, and 28 edges of absorption by as much, either way."]}, "run_times": {"this_property": ["HSE06 single point with band energies (10 atoms, 4×4×4 k-mesh, bands at 2 k-points): 20 s on 16 vCPUs (AMD EPYC).", "r²SCAN single point with independent-particle optics, 2 runs (10 atoms, 162 k-points): 17 s (1 k-point for the optics, 23 empty bands) and 5.7 min (32 empty bands) on 4 vCPUs (AMD EPYC).", "Together these used 29 vCPU-minutes."]}}